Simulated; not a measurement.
{"formula": "CuGa5Te8", "space_group": "P-42m", "property": "band gap under pressure", "method": {"name": "r²SCAN+rVV10, from cells of slightly less and more volume with the shape and atoms relaxed, at 0 K", "program": "dft", "known_error": "In our tests of r²SCAN on nine mostly stiff crystals without moments, the gap's dE/d ln V was on average 1.0 eV from the measured one and its dE/dP 7 meV per GPa, though a soft crystal's error per GPa can be many times that."}, "notes": ["The slopes leave out spin–orbit coupling, which can change them.", "The remaining notes are on the crystal's structure and ground state.", "r²SCAN+rVV10 puts Cu's and Ag's filled d levels too high, so such a compound's gap is typically 0.6 to 1.1 eV too narrow, and can close.", "With spin–orbit coupling a gap in r²SCAN+rVV10 is usually too narrow, so it needn't be nearer the real one than the gap without."], "caution": "The crystal's structure or ground state is in some doubt; see the notes after the results.", "structure": {"cell": {"a": 5.9, "c": 11.951}, "sites": [["Cu", "1a", 0, 0, 0], ["Ga", "1b", 0.5, 0.5, 0.5], ["Ga", "4m", 0, 0.5, 0.2437], ["Te", "4n", 0.2311, 0.2311, 0.3838], ["Te", "4n", 0.261, 0.261, 0.8867]], "relaxed_in": "r²SCAN+rVV10", "starting_structure": "a calculated one from the Materials Project"}, "values": {"gap_slope_with_pressure_meV_per_GPa": null, "gap_slope_with_log_volume_eV": null, "least_direct_gap_slope_with_log_volume_eV": 2.98, "hydrostatic_bulk_modulus_GPa": 39.0}, "ground_state": {"method": "r²SCAN+rVV10", "program": "dft", "energy_above_hull_meV_per_atom": 7, "band_gap_eV": 0.55, "band_gap_with_spin_orbit_eV": 0.36, "magnetic_order": "none"}, "notes_on_the_results": {"notes": ["With 2% less and more volume (steps of 0.02 in ln V), and the shape and atoms relaxed, the pressure changes by +0.82 and −0.74 GPa, which is a bulk modulus of 39.0 GPa. Each 1% of volume changes a by 0.32% and c by 0.36%.", "The r²SCAN+rVV10 gap changes by −60 meV when squeezed and by +40 meV when stretched. Those make no single slope, as the bottom of the conduction bands moves to another k-point when stretched. The squeezed side alone gives a dE/d ln V of 3.02 eV and the stretched side 2.02, and neither counts as a result.", "The least direct gap changes by −60 meV when squeezed and by +59 meV when stretched, so its dE/d ln V is 2.98 eV and its dE/dP is −76.3 meV per GPa.", "The remaining notes are on the crystal's structure and ground state.", "The crystal lies 7 meV per atom above another structure of this formula, one built by analogy with a form of CuIn₅Te₈, in space group C2."]}, "run_times": {"this_property": ["r²SCAN+rVV10 relaxation in a fixed cell, 5 runs (14 atoms, 100 k-points): from 10 s (1 step) to 42 s (4 steps) on 16 vCPUs, summing to 2.1 min.", "r²SCAN+rVV10 single point with band energies, 3 runs (14 atoms, 64 k-points, bands at 46 k-points): 23 to 32 s each on 16 vCPUs (Intel Xeon), summing to 86 s.", "Together these used 57 vCPU-minutes."]}}